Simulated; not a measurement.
{"formula": "LaZrIn6", "space_group": "P4/mmm", "property": "relaxed structure and formation energy", "method": {"name": "r²SCAN", "program": "dft", "known_error": "On alloys and other crystals with few anions or none in our tests, it missed measured formation enthalpies by 0.05 eV per atom and volumes by 1.5% on average. Its competing phases and elements may have used any of our builds. Put on one zero, their energies agreed within 0.13 meV per atom in nine of ten, but about one magnetic run in fifty ended in another state."}, "notes": ["A learned potential took the relaxation's first steps, and DFT finished it. No distortion of lower symmetry was looked for, except any that an order of spins or orbitals brings, so the crystal may be unstable against one.", "The hull is built from a list of measured and predicted phases of these elements, in the same method. Most of those were relaxed by a learned potential and then loosely by DFT, which in a few left the potential's cell as it was.", "In our tests the cohesive energies of 22 transition metals missed by 0.4 eV per atom on average, and a compound carries its elements' errors in proportion.", "The states at the Fermi level are averaged over about 0.1 eV.", "A label such as In1 counts that element's sites, in the structure's order.", "Our list of phases has no other structure of this formula, so none was compared."], "structure": {"cell": {"a": 4.639, "c": 9.158}, "sites": [["La", "1a", 0, 0, 0], ["Zr", "1b", 0, 0, 0.5], ["In", "1c", 0.5, 0.5, 0], ["In", "1d", 0.5, 0.5, 0.5], ["In", "4i", 0, 0.5, 0.2633]], "relaxed_in": "r²SCAN", "before_relaxation": {"source": "a calculated one from the Alexandria database", "space_group": "P4/mmm", "cell": {"a": 4.662, "c": 9.233}, "sites": [["La", "1a", 0, 0, 0], ["Zr", "1b", 0, 0, 0.5], ["In", "1c", 0.5, 0.5, 0], ["In", "1d", 0.5, 0.5, 0.5], ["In", "4i", 0, 0.5, 0.2633]]}}, "values": {"formation_energy_eV_per_atom": -0.445, "energy_above_hull_meV_per_atom": 22, "cohesive_energy_eV_per_atom": 3.45, "band_gap_eV": 0.0, "states_at_fermi_level_per_eV_per_atom": 0.36, "unenhanced_sommerfeld_coefficient_mJ_per_K2_per_mol_of_atoms": 0.86, "density_g_per_cm3": 7.74, "volume_Å3_per_atom": 24.63, "magnetic_order": "none", "dimensions_of_bonding": 3, "is_polar": false, "nearest_neighbours_Å": {"In–In": 3.17, "Zr–In": 3.17, "La–In": 3.28}, "neighbours": {"La": "12 In (4 at 3.28 and 8 at 3.35 Å) [cuboctahedron]", "Zr": "12 In (8 at 3.17 and 4 at 3.28 Å) [cuboctahedron]", "In1": "4 La at 3.28 Å and 8 In at 3.35 Å [cuboctahedron]", "In2": "8 In at 3.17 Å and 4 Zr at 3.28 Å [cuboctahedron]", "In3": "2 Zr at 3.17 Å, 8 In (2 at 3.17, 4 at 3.28 and 2 at 3.35 Å) and 2 La at 3.35 Å [cuboctahedron]"}, "lowest_mixture_of_other_formulas": [{"formula": "ZrIn3", "space_group": "I4/mmm", "share_of_atoms": 0.5, "formation_energy_eV_per_atom": -0.335, "structure_is_from": "the Materials Project"}, {"formula": "LaIn3", "space_group": "P6_3/mmc", "share_of_atoms": 0.5, "formation_energy_eV_per_atom": -0.598, "structure_is_by_analogy": true}], "energy_above_that_mixture_meV_per_atom": 22}, "notes_on_the_results": {"notes": ["The formation energy is relative to double hcp La, ω-Zr (lower in r²SCAN than its usual form) and tetragonal In.", "No lower state came from starting with parallel or opposed spins."]}, "run_times": {"relaxation_and_ground_state": ["The learned potential PET-MAD, first guess at the structure, which DFT may not use (8 atoms): 17 s on 4 vCPUs (AMD EPYC).", "r²SCAN single point, 11 runs: from 7 s (8 atoms, 192 k-points, light settings) to 24 s (16 atoms, 98 k-points, spin-polarised, light settings) on 4 vCPUs (AMD EPYC), summing to 2.5 min.", "r²SCAN single point (16 atoms, 128 k-points, spin-polarised, light settings): 12 s on 16 vCPUs (AMD EPYC).", "r²SCAN relaxation (8 atoms, 192 k-points, 4 steps): 13 s on 4 vCPUs (AMD EPYC).", "r²SCAN single point with band energies (8 atoms, 216 k-points, bands at 121 k-points): 20 s on 4 vCPUs (AMD EPYC).", "Together these used 16 vCPU-minutes."]}}